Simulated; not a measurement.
{"material": "amorphous Be₂La₂O₅ on Si₃Ge", "family": "amorphous insulators on silicon, germanium and other cubic channels", "design": {"channel": "Si3Ge", "host": "La", "guest": "Be", "share": 0.5, "nitrogen": 0}, "what": "one cell of amorphous Be₂La₂O₅", "formula": "Be24La24O60", "method": "Quenched from the melt with the learned potential PET-MAD, which also gave the vibrations, and relaxed with its cell in r²SCAN (our DFT code). The gap with vibrations is from one snapshot, so its difference from the gap at rest is noisy. A gap is at Γ. It passes over one filled level for every 20 anions, and up to as many empty ones that are spread over fewer than ten atoms. The optical permittivity is from r²SCAN in VASP.", "check_against_measurements": {"summary": "This method failed its check, against internal photoemission from one group on 12 channels and photoemission from seven groups on silicon. Between channels, a change in the insulator's conduction edge over the channel's valence edge was 0.68 eV off (root mean square), where 0.5 was allowed and predicting no change gives 0.70. A change of insulator was 0.69 eV off for electrons, against 0.64, and 0.87 for holes, against 0.92. Without silica, both were about twice as far off as predicting no change. Against internal photoemission, the conduction edges of insulators other than silica lay 0.5 eV too low on silicon, on average, and 0.5 eV too high on germanium. Barriers for holes were 0.7 eV too high on average, and Al₂O₃'s and HfO₂'s on silicon 0.9 to 2.3 eV too high. Nine of the alloy channels weren't compared, SiGe among them. The channel's gap, which the barrier for electrons subtracts, is unchecked, as are the density, the permittivity and the bonds.", "properties": {}}, "caveats": ["By our own rule, a cell is partly crystallised if its cations' strongest Bragg peak is over half a perfect crystal's. Glassy ones have 0.15 to 0.4 of it, and some lie between.", "The hybrid's gaps of these glasses can miss those of real films by about 2 eV either way. Silica's is 9.9 eV against a measured 8.9 (Afanas'ev and Stesmans, 2000)."], "quench_ps": 13.8, "partly_crystallised": false, "density_g_cm3": 5.297, "optical_permittivity_zz": 3.765, "gap_ev": {"r2scan": 4.445, "hse06": 5.565, "dielectric_dependent_pbe0": 6.459, "dielectric_dependent_pbe0_with_vibrations": 6.209}, "cations": {"Be": {"anions_around": 3.708, "median_bond_angstrom": 1.629}, "La": {"anions_around": 7.167, "median_bond_angstrom": 2.504}}, "largest_force_left_ev_angstrom": 0.059, "structure_from_learned_potential": {"lattice_angstrom": [[11.35, 0.0, 0.0], [0.0, 11.35, 0.0], [0.0, 0.0, 11.35]], "sites_fractional": [["La", 0.2229, 0.9254, 0.1755], ["O", 0.7916, 0.883, 0.2152], ["O", 0.4926, 0.1766, 0.2258], ["La", 0.6251, 0.8546, 0.8685], ["Be", 0.3674, 0.9659, 0.3864], ["La", 0.3181, 0.7464, 0.9124], ["O", 0.1407, 0.7736, 0.2963], ["Be", 0.1575, 0.7274, 0.4254], ["Be", 0.8182, 0.0509, 0.4968], ["O", 0.4742, 0.9921, 0.4691], ["Be", 0.3433, 0.3114, 0.5676], ["O", 0.0765, 0.5949, 0.4348], ["La", 0.9025, 0.0153, 0.0846], ["Be", 0.1109, 0.9082, 0.8866], ["Be", 0.0127, 0.6666, 0.5502], ["Be", 0.745, 0.8752, 0.625], ["La", 0.1143, 0.4285, 0.5636], ["La", 0.6718, 0.5615, 0.9827], ["Be", 0.9535, 0.1708, 0.5698], ["O", 0.5389, 0.2052, 0.8816], ["O", 0.8776, 0.5661, 0.0625], ["O", 0.8972, 0.6323, 0.2813], ["O", 0.7728, 0.1675, 0.1429], ["La", 0.1171, 0.1923, 0.3426], ["O", 0.1223, 0.6131, 0.8733], ["O", 0.272, 0.7023, 0.1109], ["Be", 0.7981, 0.5704, 0.191], ["O", 0.3555, 0.078, 0.0682], ["O", 0.4081, 0.1896, 0.5634], ["O", 0.2124, 0.9208, 0.9743], ["O", 0.139, 0.8216, 0.7802], ["O", 0.3396, 0.3613, 0.9292], ["O", 0.7061, 0.115, 0.4236], ["O", 0.7577, 0.7713, 0.997], ["La", 0.47, 0.7053, 0.2119], ["O", 0.6933, 0.4178, 0.4873], ["La", 0.7241, 0.6195, 0.4297], ["O", 0.7742, 0.302, 0.8605], ["O", 0.4581, 0.4174, 0.5444], ["Be", 0.6349, 0.3083, 0.8365], ["O", 0.0461, 0.1388, 0.6765], ["La", 0.9487, 0.8691, 0.3472], ["O", 0.0274, 0.7539, 0.0973], ["La", 0.2471, 0.4521, 0.1041], ["Be", 0.1284, 0.6866, 0.7616], ["La", 0.1622, 0.2514, 0.8412], ["O", 0.2747, 0.3605, 0.6826], ["La", 0.6192, 0.9558, 0.3194], ["O", 0.6827, 0.6598, 0.1815], ["Be", 0.3573, 0.003, 0.7742], ["O", 0.2558, 0.3263, 0.4506], ["O", 0.9582, 0.3023, 0.5141], ["Be", 0.5894, 0.3955, 0.5696], ["O", 0.7837, 0.587, 0.8026], ["O", 0.2575, 0.0319, 0.4359], ["La", 0.4792, 0.794, 0.572], ["O", 0.4154, 0.4999, 0.2207], ["O", 0.7579, 0.4399, 0.216], ["O", 0.0478, 0.7991, 0.511], ["O", 0.0504, 0.0191, 0.2309], ["O", 0.1266, 0.6306, 0.642], ["O", 0.5588, 0.413, 0.9043], ["Be", 0.0228, 0.5861, 0.3137], ["O", 0.4224, 0.9339, 0.8742], ["O", 0.2727, 0.0868, 0.8345], ["O", 0.0915, 0.4063, 0.9771], ["La", 0.1324, 0.9606, 0.606], ["O", 0.5076, 0.6746, 0.9316], ["Be", 0.316, 0.0193, 0.9502], ["Be", 0.0748, 0.4857, 0.8688], ["Be", 0.3637, 0.0623, 0.5377], ["La", 0.435, 0.3433, 0.3387], ["O", 0.3488, 0.6654, 0.7064], ["O", 0.8818, 0.6192, 0.5838], ["Be", 0.2531, 0.6762, 0.6098], ["La", 0.8015, 0.2853, 0.3398], ["O", 0.5684, 0.7534, 0.3913], ["Be", 0.9715, 0.6337, 0.1385], ["O", 0.2775, 0.2641, 0.2055], ["Be", 0.7094, 0.7981, 0.1282], ["O", 0.5844, 0.8753, 0.1185], ["O", 0.7855, 0.91, 0.4978], ["O", 0.0893, 0.5657, 0.1957], ["Be", 0.4647, 0.313, 0.9225], ["La", 0.5893, 0.1004, 0.052], ["O", 0.9882, 0.1775, 0.9609], ["Be", 0.7779, 0.6748, 0.6849], ["O", 0.6226, 0.9301, 0.6675], ["O", 0.7321, 0.0166, 0.9323], ["La", 0.4266, 0.478, 0.7497], ["O", 0.616, 0.3408, 0.6921], ["O", 0.2785, 0.738, 0.4958], ["La", 0.8273, 0.4167, 0.6874], ["O", 0.9847, 0.296, 0.2415], ["La", 0.598, 0.1244, 0.6078], ["O", 0.3422, 0.9712, 0.6462], ["O", 0.9604, 0.0689, 0.4627], ["O", 0.0258, 0.4188, 0.7601], ["Be", 0.3689, 0.1709, 0.1639], ["La", 0.8717, 0.1025, 0.8109], ["Be", 0.1414, 0.6986, 0.1726], ["O", 0.9822, 0.9371, 0.9005], ["O", 0.6501, 0.6718, 0.6155], ["O", 0.8071, 0.809, 0.7282], ["La", 0.9026, 0.3399, 0.0564], ["O", 0.3942, 0.8956, 0.2789], ["O", 0.8155, 0.1363, 0.6171], ["La", 0.9255, 0.7301, 0.9031]]}, "structure_after_r2scan": {"lattice_angstrom": [[10.944, -1.101, 0.041], [-1.101, 11.24, -0.166], [0.041, -0.166, 11.611]], "sites_fractional": [["La", 0.2065, 0.8937, 0.1544], ["O", 0.787, 0.9236, 0.2036], ["O", 0.5272, 0.1797, 0.1955], ["La", 0.6046, 0.8448, 0.8824], ["Be", 0.3705, 0.9809, 0.3913], ["La", 0.2634, 0.6688, 0.9157], ["O", 0.1497, 0.6942, 0.3084], ["Be", 0.159, 0.7555, 0.4283], ["Be", 0.8353, 0.035, 0.4946], ["O", 0.4984, 0.0207, 0.4551], ["Be", 0.383, 0.3513, 0.5464], ["O", 0.9904, 0.5277, 0.4441], ["La", 0.9324, 0.071, 0.0967], ["Be", 0.1446, 0.9235, 0.8752], ["Be", 0.9832, 0.6458, 0.534], ["Be", 0.7329, 0.8619, 0.6406], ["La", 0.1508, 0.4377, 0.5533], ["La", 0.6041, 0.5607, 0.0363], ["Be", 0.9899, 0.1558, 0.5664], ["O", 0.4806, 0.2012, 0.8406], ["O", 0.8158, 0.5483, 0.0928], ["O", 0.8933, 0.6483, 0.286], ["O", 0.7857, 0.2141, 0.1337], ["La", 0.1438, 0.1746, 0.3501], ["O", 0.0138, 0.5954, 0.8326], ["O", 0.2604, 0.6376, 0.1144], ["Be", 0.7614, 0.5803, 0.2296], ["O", 0.3565, 0.0538, 0.0634], ["O", 0.4697, 0.2467, 0.525], ["O", 0.2345, 0.8607, 0.9595], ["O", 0.1037, 0.82, 0.7692], ["O", 0.311, 0.2996, 0.9725], ["O", 0.7636, 0.1129, 0.4073], ["O", 0.726, 0.7611, 0.0159], ["La", 0.4337, 0.7049, 0.2461], ["O", 0.7256, 0.3458, 0.5142], ["La", 0.6787, 0.6288, 0.4518], ["O", 0.7319, 0.3027, 0.8834], ["O", 0.5271, 0.4686, 0.5257], ["Be", 0.6027, 0.3196, 0.825], ["O", 0.0775, 0.1292, 0.6701], ["La", 0.9123, 0.8625, 0.346], ["O", 0.0425, 0.7119, 0.0993], ["La", 0.2294, 0.3964, 0.1207], ["Be", 0.0599, 0.688, 0.7379], ["La", 0.1749, 0.2563, 0.8194], ["O", 0.3203, 0.3805, 0.6677], ["La", 0.615, 0.0171, 0.2715], ["O", 0.6719, 0.6813, 0.2272], ["Be", 0.3987, 0.0675, 0.7872], ["O", 0.2952, 0.3562, 0.4378], ["O", 0.0173, 0.2738, 0.484], ["Be", 0.5913, 0.361, 0.5626], ["O", 0.7407, 0.5976, 0.8059], ["O", 0.2804, 0.0543, 0.4503], ["La", 0.4798, 0.8356, 0.5818], ["O", 0.4375, 0.4911, 0.184], ["O", 0.6971, 0.4648, 0.299], ["O", 0.0367, 0.7805, 0.4821], ["O", 0.0611, 0.991, 0.2342], ["O", 0.1006, 0.6327, 0.6259], ["O", 0.5327, 0.4109, 0.8996], ["Be", 0.0124, 0.5909, 0.3253], ["O", 0.4587, 0.9737, 0.8743], ["O", 0.2509, 0.0409, 0.8362], ["O", 0.142, 0.4565, 0.9328], ["La", 0.1546, 0.9602, 0.611], ["O", 0.471, 0.6499, 0.9124], ["Be", 0.3341, 0.9853, 0.9431], ["Be", 0.0659, 0.4777, 0.8296], ["Be", 0.4006, 0.1076, 0.5316], ["La", 0.4867, 0.3519, 0.315], ["O", 0.3389, 0.6763, 0.6969], ["O", 0.8506, 0.6337, 0.6018], ["Be", 0.2369, 0.7026, 0.62], ["La", 0.8541, 0.3264, 0.3582], ["O", 0.5129, 0.7194, 0.4274], ["Be", 0.9404, 0.6105, 0.156], ["O", 0.3084, 0.2321, 0.2159], ["Be", 0.6928, 0.8074, 0.1453], ["O", 0.5585, 0.8474, 0.1352], ["O", 0.7675, 0.8919, 0.5074], ["O", 0.0281, 0.5147, 0.1983], ["Be", 0.4289, 0.3002, 0.9106], ["La", 0.6047, 0.1397, 0.9975], ["O", 0.9862, 0.2047, 0.9323], ["Be", 0.7706, 0.6929, 0.7056], ["O", 0.6518, 0.9551, 0.6958], ["O", 0.7426, 0.0199, 0.9502], ["La", 0.4977, 0.5343, 0.7321], ["O", 0.6155, 0.358, 0.6972], ["O", 0.2663, 0.7891, 0.5179], ["La", 0.8294, 0.4478, 0.702], ["O", 0.0432, 0.259, 0.1986], ["La", 0.6453, 0.1401, 0.5945], ["O", 0.3961, 0.0435, 0.6517], ["O", 0.9858, 0.0387, 0.4721], ["O", 0.0339, 0.3887, 0.7299], ["Be", 0.3883, 0.1537, 0.1535], ["La", 0.8848, 0.0484, 0.7974], ["Be", 0.1329, 0.637, 0.1744], ["O", 0.0176, 0.9483, 0.9391], ["O", 0.6363, 0.7177, 0.6485], ["O", 0.8244, 0.8338, 0.747], ["La", 0.9017, 0.3597, 0.0309], ["O", 0.3701, 0.9042, 0.2848], ["O", 0.8497, 0.1249, 0.6145], ["La", 0.911, 0.7431, 0.9352]]}, "run_times": ["r²SCAN and HSE06 on the channel's crystal in our DFT code (8 atoms): 120 s on 16 vCPUs (Intel Xeon).", "melt, quench and vibrations of the glass with PET-MAD, 6 runs (108 atoms): 2,300 to 4,019 s each on 4 vCPUs (AMD EPYC).", "r²SCAN relaxation of the glass in our DFT code, 6 runs (108 atoms): 173 to 615 s each on 16 vCPUs (AMD EPYC, Intel Xeon).", "levels of the glass in our DFT code, once with HSE06 and twice with dielectric-dependent PBE0, 6 runs (108 atoms): 226 to 389 s each on 16 vCPUs (AMD EPYC, Intel Xeon).", "melt and quench of the insulator on the channel with PET-MAD, 10 runs (230 atoms): 471 to 2,095 s each on 16 vCPUs (AMD EPYC, Intel Xeon).", "r²SCAN relaxation of the stack in our DFT code, 10 runs (230 atoms): 203 to 580 s each on 16 vCPUs (Intel Xeon)."]}